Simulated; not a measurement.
{"step": "NC(O)O* → NCO* + O*", "face": "Cu(111)", "about": "Part of a network of reactions for the thermal atomic layer deposition of Cu on itself. The slab was cut from the crystal at rev-vdW-DF2's lattice (a = 3.608 Å), and is 6.2 Å thick, with its lowest 50% of atoms held. In rev-vdW-DF2's tests of this slab with Cl, CO and an adatom, a finer k-mesh than the energies' moved an energy of adsorption by up to 0.02 eV (1.4%), a wider cell (where the site was the same) by 0.03 eV (2.2%), and more held layers by 0.04 eV (3.0%), where the percentages are of those energies' mean size.", "method": "Plane-wave PAW DFT in our DFT code. rev-vdW-DF2 made the structures and vibrations, from starts that learned potentials proposed, and r²SCAN+rVV10, optB88-vdW and RPBE are single points on those structures. optB88-vdW is close kin to rev-vdW-DF2, so their agreement shows little, and RPBE has no dispersion, so it binds large fragments too weakly. A star marks what is adsorbed. Each fragment is alone in its cell on a clean face, where a film that grows is crowded and rough. Energies are electronic, with no zero-point energy unless they say so. The slab is Cu64, with its lowest 32 atoms held, in a cell of 0.90 nm² by 22.5 Å, with a dipole correction. Its k-mesh is 2×2 shifted for structures and 4×4 shifted for energies, which are extrapolated from a Gaussian smearing of 0.2 eV. Each energy had a search for lower electronic states. rev-vdW-DF2's also tested for a magnet, and the other methods have spin only where it found one. Wavenumbers are with the slab held still, so by the reduced mass the stretch of a bond to one of its atoms is too low, by up to about half where that atom is much the lighter. Reactants and products are each at their lowest found, and apart, from runs that aren't among those timed here. Atoms count as bonded within 1.22 times the sum of their covalent radii plus 0.1 Å, and hollows of different stacking aren't told apart.", "search": "The learned potential PET-MAD began 18 scans and 40 guesses with the bonds half made, and refined the lowest, which it also tried at 24 other places. Another learned potential climbed from 32 copies of the lowest tops. DFT tried 2 of the lowest paths, and a lower one may exist. Moves between sites and conformers are taken to be faster than the step. One calculator jumped between all these structures, which is the likely cause of any warning on its trajectory's energy.", "known_errors": ["Against 15 barriers of small molecules on Ru, Rh, Ir and NiAl, derived from measurements (three are those of functionals that match molecular beams, one of them RPBE), the mean absolute error was 0.41 eV (46% of the mean size) in rev-vdW-DF2, 0.50 (55%) in r²SCAN+rVV10, 0.35 (39%) in optB88-vdW and 0.16 (18%) in RPBE. On average rev-vdW-DF2 put the 7 from the gas 0.56 eV (77%) too low, the 5 splittings on the surface 0.29 eV (31%) too low and the 3 recombinations 0.28 eV (22%) too high. In rev-vdW-DF2, 29 differences between them of over 0.2 eV (0.87 on average) were 58% off, and 86% had the right sign. So rev-vdW-DF2 missed our pass mark (0.2 eV and 25%, with differences under 50% off and 85% right in sign). RPBE met it. Trends between faces are barely tested. No measured case had a halogen, a precursor or a large ligand, or was on Mo or a silicide.", "A random 162 steps were searched again on PET-MAD alone, about three times as hard and from another seed. In rev-vdW-DF2 its top was over 0.1 eV lower (about 14% of a typical barrier) in 24, and that much higher in 11. Only 10 of the lower ones were converged saddles that lead to the products, and those were at most 0.5 eV lower.", "As a test of the program alone, VASP made r²SCAN+rVV10 single points on the same structures for 1099 steps of smaller fragments without spin. Its barriers differed from our DFT code's by a mean 0.004 eV (0.6% of their mean size), and by at most 0.03."], "outcome": "The top is a saddle that was converged on DFT's forces, with a negative curvature along its mode. DFT relaxations from its two sides gave the structures before and after it. Those could stop at 0.05 eV/Å, so either may be a shelf and no true minimum.", "top_above_the_reactants_eV": {"rev-vdW-DF2": 0.26, "r²SCAN+rVV10": 0.15, "optB88-vdW": 0.25, "RPBE": 0.41, "range": "0.26 eV, 97% of their mean size (0.11 eV without RPBE)"}, "reaction_energy_eV": {"rev-vdW-DF2": -0.84, "r²SCAN+rVV10": -1.03, "optB88-vdW": -0.88, "RPBE": -0.81, "range": "0.22 eV, 25% of their mean size (0.19 eV without RPBE)", "signs": "agree"}, "rates": {"about": "By transition-state theory, at kT/h over the highest in free energy of the top and the two sides, with no tunnelling, diffusion or count of equivalent paths. Where two fragments meet, a constant is per site, and is to be multiplied by both coverages. The adsorbate's atoms vibrate harmonically on a rigid slab, with imaginary modes and those under 50 cm⁻¹ raised to that, which understates the entropy of what is loosely bound.", "°C": [200, 300, 400], "forward": {"rev-vdW-DF2_zero_point_change_to_the_top_eV": -0.04, "rev-vdW-DF2_prefactor_over_the_top_at_300_°C_per_s": "5.6e+12", "log10_rate_constant_per_s": {"rev-vdW-DF2": [10.4, 10.9, 11.2], "r²SCAN+rVV10": [11.6, 11.8, 12.0], "optB88-vdW": [10.5, 10.9, 11.2], "RPBE": [8.8, 9.5, 10.0], "range": [2.8, 2.3, 2.0], "range_without_RPBE": [1.2, 0.9, 0.8]}}, "backward": {"rev-vdW-DF2_zero_point_change_to_the_top_eV": -0.03, "rev-vdW-DF2_prefactor_over_the_top_at_300_°C_per_s": "1.5e+12", "log10_rate_constant_per_s": {"rev-vdW-DF2": [0.9, 2.9, 4.3], "r²SCAN+rVV10": [0.0, 2.1, 3.6], "optB88-vdW": [0.5, 2.5, 4.0], "RPBE": [-0.5, 1.7, 3.3], "range": [1.4, 1.2, 1.0], "range_without_RPBE": [0.9, 0.8, 0.7]}}}, "in_rev-vdW-DF2": {"apart": {"NC(O)O*": "N to 3 Cu; O to 1 Cu", "NCO*": "N to 3 Cu", "O*": "O to 3 Cu"}, "along_the_path": {"before": {"eV_against_the_top_on_the_structures_mesh": -0.22, "parting_C2–O3_Å": 1.36, "bonded": "N to 3 Cu; O to 2 Cu"}, "top": {"eV_against_the_top_on_the_structures_mesh": 0.0, "parting_C2–O3_Å": 1.74, "bonded": "N to 3 Cu; O to 3 Cu"}, "after": {"eV_against_the_top_on_the_structures_mesh": -1.08, "parting_C2–O3_Å": 4.1, "bonded": "N to 3 Cu; O to 3 Cu"}}, "at_the_top": {"bonds_to_the_slab_Å": {"N1–Cu(s)": [1.95, 1.96, 2.03], "O3–Cu(s)": [1.95, 2.0, 2.07]}, "own_bonds_Å": {"N1–C2": 1.32, "C2–O3": 1.74, "C2–O4": 1.19}, "bader_charge_e": -1.46, "bader_charges_e": {"N1": -1.18, "C2": 1.73, "O3": -0.93, "O4": -1.08}, "work_function_eV": {"clean": 5.02, "with_it": 5.82}, "d_band_centre_of_the_bonded_atoms_when_clean_eV": -2.44, "largest_move_of_a_slab_atom_Å": 0.19, "wavenumbers_cm-1": "433i 51 155 245 284 299 313 473 605 659 1114 1869", "structure_Å": "N1 0.00 0.00 1.28; C2 0.95 0.01 2.20; O3 2.44 -0.05 1.31; O4 1.12 0.05 3.37; Cu(s) -1.38 0.83 0.18; Cu(s) -0.08 -1.51 0.03; Cu(s) 1.22 0.89 -0.08; Cu(s) 2.53 -1.53 0.04; Cu(s) 3.80 0.83 0.14"}}, "run_times": ["a search for a fragment's poses with the learned potential PET-MAD (68 atoms): 411 s on 16 vCPUs (AMD EPYC).", "a search for a step's saddles with the learned potential PET-MAD (68 atoms): 654 s on 16 vCPUs (Intel Xeon).", "rev-vdW-DF2 search for a saddle and its ends in our DFT code, with the learned potential PET-MAD choosing the steps (68 atoms): 635 s on 16 vCPUs (AMD EPYC).", "rev-vdW-DF2 relaxation of a slab in our DFT code (64 atoms): 33 s on 16 vCPUs (AMD EPYC).", "rev-vdW-DF2 single point on a slab in our DFT code, with a search for lower electronic states, 3 runs (64 to 68 atoms): 61 to 402 s each on 16 vCPUs (AMD EPYC, Intel Xeon).", "r²SCAN+rVV10 single point on a slab in our DFT code, with a search for lower electronic states, 2 runs (64 to 68 atoms): 156 to 177 s each on 16 vCPUs (AMD EPYC).", "optB88-vdW single point on a slab in our DFT code, with a search for lower electronic states, 2 runs (64 to 68 atoms): 51 to 124 s each on 16 vCPUs (AMD EPYC, Intel Xeon).", "RPBE single point on a slab in our DFT code, with a search for lower electronic states, 2 runs (64 to 68 atoms): 42 to 167 s each on 16 vCPUs (AMD EPYC, Intel Xeon).", "searches for saddles and their ends with a learned potential, and not DFT (68 atoms): 13 s on one shared H100.", "rev-vdW-DF2 force constants of an adsorbate by finite differences in our DFT code (68 atoms): 906 s on 16 vCPUs (Intel Xeon)."]}